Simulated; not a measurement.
{"formula": "In2GeS4", "space_group": "Pnma", "property": "point defect", "of": {"defect": "S on In's site", "site": ["In", "4c", 0.0711, 0.25, 0.0955]}, "method": {"name": "HSE06 supercell at one k-point, with the atoms held where r²SCAN left them after a search in PBEsol, and corrected for its size", "program": "VASP 6.6.1, with our DFT code for the band gap and the permittivities, and pydefect 0.10.1 for the correction"}, "notes": ["Only the nearest neighbours are listed, so longer bonds may be left out."], "values": {"host_band_gap_eV": 1.29, "stable_charges": [1, -1], "transition_levels": [{"charges": "+1/-1", "above_valence_band_eV": 0.56, "below_conduction_band_eV": 0.74}]}, "structure": {"cell": {"a": 12.707, "b": 3.891, "c": 12.839}, "sites": [["In", "4c", 0.0711, 0.25, 0.0955], ["In", "4c", 0.1247, 0.25, 0.6371], ["Ge", "4c", 0.3189, 0.25, 0.8662], ["S", "4c", 0.0889, 0.25, 0.4478], ["S", "4c", 0.265, 0.25, 0.1877], ["S", "4c", 0.3803, 0.25, 0.4741], ["S", "4c", 0.4673, 0.25, 0.7421]], "relaxed_in": "r²SCAN", "starting_structure": "a guess, made by putting other elements into another crystal's structure, and relaxing or resizing it with learned potentials"}, "ground_state": {"method": "r²SCAN", "program": "our DFT code", "energy_above_hull_meV_per_atom": 43, "magnetic_order": "none"}, "notes_on_the_results": {"notes": ["Charges from +3 to −1 were calculated, in a supercell of 84 atoms whose images lie 11.7 Å apart. There, at one mean-value k-point, away from Γ, VASP relaxed 19 defect structures with PBEsol, and then, with r²SCAN, the best at each charge that the defect held. A relaxation stops, often at its first step in the second functional, once it is predicted to gain under 4 meV more in the first or 8 meV in the second, and that gain is counted. One that runs out of steps may have up to 50 meV left. The size correction (after Kumagai and Oba) uses a static permittivity of 13 to 21 by axis. Of two sites it is on the one that is lowest at a charge of +3, by 0.33 eV in PBEsol. Its other charges were started only there, and on another site its levels may differ.", "VASP then ran HSE06 on four of the defect's structures and on the perfect cell, with the atoms held. Those are the states that were stable in r²SCAN or might become so, and the hybrid hasn't tested any other charge. The valence-band top is the perfect cell's highest level, moved by r²SCAN's step from its k-point to the true top, and the gap of 1.3 eV is HSE06's by our DFT code.", "As the Fermi level rises through the gap, the defect's charge goes from +1 to −1. (+1/−1) lies 0.56 eV above the valence-band top and 0.74 eV below the conduction-band bottom. It takes more than one electron at once (negative U), and there the charge 0 lies 0.18 eV higher.", "Counting from the valence-band top, the study from r²SCAN's energies, in the same gap, has (+1/−1) at 0.53 eV.", "At a charge of +1, it has 3 S at 2.11 Å, where In had 6 S at 2.57 to 2.75 Å (of which 3 S are now 3.06 to 3.13 Å away), and lies 0.6 Å off the site. At a charge of −1, it has 2 S at 2.08 Å, where In had 6 S at 2.57 to 2.75 Å (of which 4 S are now 3.16 to 3.33 Å away), and lies 0.6 Å off the site.", "The remaining notes are on the crystal's structure and ground state.", "At its size, the gap in r²SCAN is typically 20 to 40% too narrow, by our tests, and can be under half the real one."], "on_the_method": {"known_error": "This sort of defect wasn't checked systematically, but donors' levels deeper than 0.1 eV were 0.3 eV from measured ones on average, and anion vacancies' 0.5 eV."}}, "run_times": {"this_property": ["Our DFT code, r²SCAN single point (28 atoms, 20 k-points): 21 s on 4 vCPUs (AMD EPYC).", "Our DFT code, HSE06 single point (28 atoms, 24 k-points): 3.4 min on 32 vCPUs (AMD EPYC).", "Our DFT code, r²SCAN single point with band energies (28 atoms, 32 k-points, bands at 4 k-points): 24 s on 4 vCPUs (AMD EPYC).", "Our DFT code, r²SCAN DFPT Γ-point phonons, permittivity and Born charges with their ground state (28 atoms, 40 k-points, 176-point k-mesh for the density and further k-points of its own for the field's response): 5.3 min on 16 vCPUs (AMD EPYC).", "pydefect, finite-size charge corrections, 27 runs: 2 to 4 s each on 4 vCPUs (Intel Xeon), summing to 76 s.", "Its runs, timed or not, include those on the perfect crystal, and the semilocal search for the defect's structures."]}}